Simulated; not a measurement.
{"formula": "CaSnO3", "space_group": "I4/mcm", "property": "effective masses", "method": {"name": "r²SCAN without spin–orbit coupling or phonons, as the bare bands' conductivity masses, averaged over each edge's carriers at 300 K", "program": "The DFT code and BoltzTraP2 26.3.1", "known_error": "We have no test on bands as narrow as its holes', whose masses depend strongly on the functional, and whose real carriers often hop as small polarons, while in our tests the electrons' masses of 12 semiconductors were 8% off HSE06's."}, "notes": ["A carrier's mass is the harmonic mean over directions.", "The distance to the next band is the least at one k-point, among the states within 0.1 eV of the edge.", "The remaining notes are on the crystal's structure and ground state.", "The gap in r²SCAN is typically 20 to 30% too narrow, by our tests."], "values": {"electron_mass_mₑ": 0.33, "electron_masses_by_direction_mₑ": {"in the ab plane": 0.34, "along c": 0.32}, "electron_density_of_states_mass_mₑ": 0.33, "effective_density_of_conduction_states_at_300_K_per_cm3": 4.7e+18, "conduction_bottom_at": "Γ", "distance_to_the_next_conduction_band_eV": 2.65, "hole_mass_mₑ": 3.0, "hole_masses_by_direction_mₑ": {"in the ab plane": 3.4, "along c": 2.5}, "hole_density_of_states_mass_mₑ": 14, "effective_density_of_valence_states_at_300_K_per_cm3": 1.2e+21, "valence_top_at": "Γ", "distance_to_the_next_valence_band_eV": 0.0}, "structure": {"cell": {"a": 5.558, "c": 8.111}, "sites": [["Ca", "4b", 0, 0.5, 0.25], ["Sn", "4c", 0, 0, 0], ["O", "4a", 0, 0, 0.25], ["O", "8h", 0.1776, 0.6776, 0]], "relaxed_in": "r²SCAN", "starting_structure": "a calculated one from the Open Quantum Materials Database"}, "ground_state": {"method": "r²SCAN", "program": "dft", "energy_above_hull_meV_per_atom": 66, "magnetic_order": "none"}, "notes_on_the_results": {"notes": ["Two bands meet at the valence top, to within 5 meV.", "The remaining notes are on the crystal's structure and ground state.", "The crystal lies 66 meV per atom above another structure of this formula, a measured one (COD 9015404) in space group Pnma."]}, "run_times": {"this_property": ["r²SCAN single point with band energies, 3 runs (10 atoms, 75 k-points): from 9 s (bands at 1 k-point) to 29 s (bands at 144 k-points) on 4 vCPUs (Intel Xeon), summing to 51 s.", "r²SCAN single point with band energies, 4 runs (10 atoms, 75 k-points): from 4 s (bands at 320 k-points) to 22 s (bands at 252 k-points) on 16 vCPUs, summing to 58 s.", "BoltzTraP2, band interpolation and Boltzmann transport (10 atoms, 7 bands, 688 irreducible k-points): 26 s on 4 vCPUs (Intel Xeon).", "Together these used 21 vCPU-minutes."]}}